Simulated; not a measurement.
{"molecule": "WOCl4(PMe3)", "what": "The cross section and rate for the ionisation of tetrachlorooxo(trimethylphosphine)tungsten by electrons, with its polarisability, in the gas", "formula": "C3H9Cl4OPW", "ligands": {"PMe3": "trimethylphosphine"}, "about": "Each species is calculated as one molecule in vacuum, in its lowest form found. Molecules are chosen to fill series, and some have never been made.", "series": ["The ions of WOCl4L (L neutral), in the gas"], "method": {"structure": "The lowest form found of the neutral, a singlet, from starts that the learned potential OrbMol-v2 proposed. It was relaxed in ωB97X-D3(BJ), in PySCF.", "cross_section": "The binary-encounter-Bethe (BEB) model of Kim and Rudd (Phys. Rev. A 50, 3954), a formula with no fitted constant, on the binding and kinetic energies of Hartree–Fock orbitals from PySCF 2.15.1. Those are in def2-TZVP. The level with the largest share (94%) of the orbital that ωB97X-D3(BJ)'s ion lacks is moved to ωB97M-V's vertical ionisation energy, as is any that lies above that, and the others keep Hartree–Fock's energies, which are often too deep. The rates depend strongly on those levels, so they're rougher than the peak. It's the total over all the ions that a collision gives, but leaves out excitation followed by autoionisation. Orbitals of like energies are listed together. Atoms beyond Ne have that basis uncontracted, and SBKJC core potentials, after Huo and Kim (Chem. Phys. Lett. 319, 576). Ionisation from those cores is left out.", "on_G₀W₀'s_levels": "The same sum, on ωB97X-D3(BJ)'s orbitals in that basis, with their binding energies from PySCF's G₀W₀ (density-fitted, by analytic continuation), and with no level moved. Each estimates a band of the photoelectron spectrum, without spin–orbit coupling, though beyond about 20 eV a real band often breaks up into satellites. Levels that DFT puts deeper than 40 eV only keep DFT's energies, and are marked so. A level's make-up is Löwdin's, in the free atoms' orbitals.", "dipole_and_polarisability": "ωB97M-V without its VV10 term, in PySCF, with all electrons in x2c-TZVPPall and diffuse functions. The polarisability is the electronic part alone, from the dipole in small static fields."}, "checks_against_measurements": ["On 1 measured peak cross section of a transition metal's compound, BEB on Hartree–Fock's levels is off by 0.30 Å² (2.0%), but that is too few to judge. BEB on G₀W₀'s levels is off by 9.7%.", "The rates, and the cross sections away from the peak, aren't checked.", "On 23 measured first photoelectron bands of transition metals' compounds (mostly closed shells), G₀W₀ is off by a mean of 0.25 eV (2.6%) and at most 0.7 eV, which passes the limit of 5% that was set beforehand. Their deeper levels aren't checked.", "On 16 measured polarisabilities (of hydrides, halides, three metallocenes and OsO4), ωB97M-V is off by a mean of 0.31 Å³ (3.6%), which passes the limit of 6% that was set beforehand, as do its trends. It had no case like this one, so this counts as unchecked."], "vertical_ionisation_energy_eV": {"ωB97M-V": 9.67, "PBE0-D3(BJ)": 9.4, "r²SCAN-D4": 9.22, "B2GP-PLYP-D3(BJ)": 9.61}, "Hartree–Fock_orbitals_[binding_eV,kinetic_eV,electrons]": [[10.8, 26.7, 2, "moved to the ionisation energy"], [11.2, 25.4, 2], [11.7, 26.1, 2], [12.1, 25.2, 2], [12.1, 28.3, 2], [12.5, 33.8, 2], [12.6, 28.7, 2], [13.7, 27.0, 6], [14.1, 24.1, 2], [14.1, 29.1, 2], [14.5, 26.0, 2], [15.4, 31.3, 2], [15.8, 37.4, 2], [15.9, 26.7, 4], [16.3, 34.1, 4], [16.6, 31.6, 2], [17.1, 31.3, 2], [17.2, 24.3, 2], [17.2, 48.0, 2], [17.9, 24.4, 2], [21.2, 22.6, 2], [26.7, 33.6, 4], [28.3, 15.8, 2], [29.4, 16.2, 4], [29.4, 22.6, 2], [30.1, 15.8, 2], [35.0, 81.3, 2], [58.5, 50.3, 6], [99.0, 37.0, 2], [306.5, 435.9, 6], [561.2, 794.6, 2]], "BEB_cross_section_Å²": {"10 eV": 0.051, "12 eV": 0.496, "15 eV": 2.92, "20 eV": 9.25, "30 eV": 18.6, "50 eV": 26.6, "70 eV": 28.3, "100 eV": 27.6, "200 eV": 21.9, "500 eV": 12.8, "1000 eV": 7.73}, "its_peak": {"eV": 75, "Å²": 28.3}, "BEB_rate_coefficient_for_Maxwellian_electrons_m³_per_s": {"kT = 2 eV": {"value": 4.5e-16, "with_the_methods'_highest_and_lowest_ionisation_energies": [4.5e-16, 5.1e-16]}, "kT = 3 eV": {"value": 4.3e-15, "with_the_methods'_highest_and_lowest_ionisation_energies": [4.3e-15, 4.6e-15]}, "kT = 5 eV": {"value": 3.2e-14, "with_the_methods'_highest_and_lowest_ionisation_energies": [3.2e-14, 3.3e-14]}, "kT = 10 eV": {"value": 1.8e-13, "with_the_methods'_highest_and_lowest_ionisation_energies": [1.8e-13, 1.9e-13]}}, "on_G₀W₀'s_levels": {"G₀W₀_levels_[binding_eV,kinetic_eV,electrons,make-up]": [[9.9, 26.9, 2, "62% Cl 3p"], [10.1, 25.5, 2, "99% Cl 3p"], [10.6, 28.1, 2, "86% Cl 3p"], [11.0, 28.9, 2, "86% Cl 3p"], [11.1, 25.6, 2, "98% Cl 3p"], [11.3, 35.7, 2, "75% Cl 3p, 23% O 2p"], [11.5, 29.8, 2, "86% Cl 3p"], [12.1, 29.3, 2, "82% Cl 3p"], [12.4, 25.7, 2, "61% Cl 3p"], [12.6, 28.9, 2, "52% Cl 3p, 27% C 2p"], [12.9, 25.9, 2, "55% Cl 3p, 23% C 2p"], [13.0, 30.2, 2, "56% C 2p"], [13.3, 26.5, 2, "45% Cl 3p, 21% W 5d"], [13.8, 31.7, 2, "47% Cl 3p, 21% W 5d"], [14.2, 32.5, 2, "59% Cl 3p"], [14.2, 37.5, 2, "23% O 2p, 22% W 5d"], [14.6, 28.1, 2, "58% C 2p, 38% H 1s"], [14.7, 34.7, 4, "28% C 2p, 22% O 2p"], [14.7, 43.1, 2, "30% O 2p"], [15.1, 35.6, 2, "31% C 2p, 20% O 2p"], [15.9, 24.6, 4, "54% C 2p, 26% H 1s"], [16.4, 23.0, 2, "49% C 2p, 24% H 1s"], [18.9, 23.6, 2, "33% C 2p, 25% P 3s"], [23.4, 16.0, 2, "89% Cl 3s"], [23.4, 34.4, 4, "52% C 2s, 34% H 1s"], [24.5, 15.9, 2, "96% Cl 3s"], [24.9, 18.8, 4, "60% Cl 3s"], [25.3, 17.3, 2, "53% Cl 3s"], [28.8, 82.3, 2, "79% O 2s"], [52.3, 50.1, 6, "97% W 5p", "DFT's"], [88.1, 37.4, 2, "97% W 5s", "DFT's"], [280.4, 435.5, 6, "99% C 1s", "DFT's"], [524.5, 793.9, 2, "100% O 1s", "DFT's"]], "BEB_cross_section_Å²": {"10 eV": 0.0176, "12 eV": 1.11, "15 eV": 4.92, "20 eV": 12.9, "30 eV": 23.7, "50 eV": 32.0, "70 eV": 33.5, "100 eV": 32.2, "200 eV": 25.1, "500 eV": 14.5, "1000 eV": 8.72}, "its_peak": {"eV": 70, "Å²": 33.5}, "BEB_rate_coefficient_for_Maxwellian_electrons_m³_per_s": {"kT = 2 eV": 7.5e-16, "kT = 3 eV": 6.6e-15, "kT = 5 eV": 4.5e-14, "kT = 10 eV": 2.4e-13}, "agreement": "Its first level, at 9.88 eV, is 2% above ωB97M-V's vertical ionisation energy without its spin–orbit shift. Its peak is 18% above that on Hartree–Fock's levels, and its rate at kT = 3 eV is 54% above theirs."}, "in_ωB97M-V": {"dipole_moment_D": 6.36, "mean_polarisability_Å³": 25.3}, "atoms_in_ωB97X-D3(BJ)_Å": "W 0.000 0.000 0.000; O 0.223 -1.094 -1.263; Cl -1.576 -1.345 1.019; Cl 1.959 1.113 -0.494; Cl 0.066 1.226 2.123; Cl -1.447 1.526 -0.861; C 0.864 -2.050 2.975; P 1.577 -1.408 1.445; C 3.089 -0.574 1.973; C 2.117 -2.861 0.513; H 0.072 -2.773 2.745; H 0.432 -1.214 3.542; H 1.653 -2.538 3.565; H 2.818 0.368 2.469; H 3.718 -0.351 1.103; H 3.638 -1.223 2.671; H 1.232 -3.443 0.220; H 2.627 -2.529 -0.402; H 2.794 -3.488 1.112", "run_times": ["ωB97X-D3(BJ) relaxations of a neutral species, with its vibrations, and its single points in four functionals and with spin–orbit coupling, and its ions at that structure, its Hartree–Fock orbitals and its dipole in small fields, in PySCF (19 atoms): 2,252 s on 16 vCPUs (Intel Xeon).", "ωB97X-D3(BJ) single points of a neutral and its cation, with the neutral's Hartree–Fock orbitals and G0W0 levels, in PySCF (19 atoms): 340 s on 16 vCPUs (AMD EPYC)."]}